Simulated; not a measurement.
{"formula": "Sc3ZrZn2", "space_group": "P4/mmm", "property": "orbital make-up of the electronic states", "method": {"name": "r²SCAN, with Löwdin's projections of the states", "program": "our DFT code", "known_error": "In our tests on 61 crystals, our DFT code and VASP agreed within 0.05 eV on a centre and 1 point on a share nine times in ten, but another choice of orbitals often changes a share by 10 to 60% of itself, and typically moves a centre by 0.1 eV, or by 0.3 for an early metal's d and 0.7 for a metal's p."}, "notes": ["Our DFT code projects the states on free atoms' orbitals, made orthogonal by Löwdin's method, and our own script averages over energy, so counts and shares are approximate.", "A shell's centre is the mean energy of the middle 80% of its filled states, over all its element's atoms, and its marks are the means around their 10% and 90% points. Its count includes its share of the bonds, so a formally empty shell has one too.", "In our tests against measurement (in arXiv:1505.05245 and arXiv:2007.11150), r²SCAN put the d states of Zn and Cd 1.6 to 3.2 eV too high.", "Energies are from the Fermi level, and states are counted down to −17 eV. A shell may have gaps between its marks, so its centre is a mean and needn't be a level. Weight in a distant band can pull a mark far out, and the centre too.", "Densities of states are of both spins, and are converged to about 5%, except beside narrow peaks and in dips. Those at the Fermi level are averaged over about 0.1 eV, so beside a steep edge they take in its tail.", "The rest of the states lies in shells that aren't named, such as most elements' outer s, or in no orbital, as between the atoms. Most metals' empty p shells aren't projected on, so their neighbours' counts and shares take in part of that weight.", "The d shell of Sc is wide enough to take in part of the neighbours' states, so its weight in the filled states and at the Fermi level can be too high."], "values": {"filled_shells": {"Sc 3d": {"electrons_per_atom": 2.0, "centre_eV": -1.3, "lower_mark_eV": -4.0, "upper_mark_eV": -0.2}, "Zr 4d": {"electrons_per_atom": 3.2, "centre_eV": -1.0, "lower_mark_eV": -2.1, "upper_mark_eV": -0.2}, "Zn 3d": {"electrons_per_atom": 9.9, "centre_eV": -7.21, "lower_mark_eV": -7.4, "upper_mark_eV": -7.1}}, "states_at_the_fermi_level_per_eV_per_atom": 0.95, "mean_states_per_eV_per_atom_in_ranges_from_the_fermi_level": {"−1.5 to 0 eV": 0.93, "−0.3 to 0 eV": 1.05, "0 to 0.3 eV": 0.95, "0 to 1.5 eV": 0.89}, "shares_at_the_fermi_level_percent": {"Sc 3d": 53, "Zr 4d": 23, "Zn 3d": 1, "the rest": 24}, "states_at_the_fermi_level_per_eV_per_atom_of_its_element": {"Sc 3d": 1.0, "Zr 4d": 1.29, "Zn 3d": 0.016}}, "structure": {"cell": {"a": 3.266, "c": 11.452}, "sites": [["Sc", "1a", 0, 0, 0], ["Sc", "2g", 0, 0, 0.3024], ["Zr", "1d", 0.5, 0.5, 0.5], ["Zn", "2h", 0.5, 0.5, 0.1484]], "relaxed_in": "r²SCAN", "starting_structure": "a calculated one from the Alexandria database"}, "ground_state": {"method": "r²SCAN", "program": "our DFT code", "energy_above_hull_meV_per_atom": 31, "magnetic_order": "none"}, "notes_on_the_results": {"notes": ["Within 1.5 eV of the Fermi level the density of states, per eV and atom and averaged over about 0.1 eV, is highest (1.28) at the upper end of that range. Within 1.5 eV of the Fermi level it is lowest (0.64) at +0.60 eV."]}, "run_times": {"this_property": ["Our DFT code, r²SCAN single point with density of states (6 atoms, 363 k-points, 2,400-point k-mesh for the density of states): 31 s on 4 vCPUs (AMD EPYC)."]}}